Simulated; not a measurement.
{"material": "amorphous SiO₂/largely crystalline HfO₂ with an oxide layer of 75% Mo and 25% Ge", "family": "dipole layers between amorphous silica and largely crystalline hafnia", "design": {"dopant": "Ge", "codopant": "Mo", "share": 75}, "added_cations_1e14_per_cm2": {"Ge": 1.81, "Mo": 5.44}, "method": "Learned potentials made this structure. NEP89 quenched the two films, and PET-MAD relaxed them, and then, with every mass set to 25 u, melted the middle of the stack at 5000 K, held it at 3200 K for 4.5 ps, cooled it to 1400 K in 9 ps and then to 100 K, and relaxed it. r²SCAN at 500 eV (PAW, Γ point, dipole correction) then relaxed it for up to 12 steps, towards 0.12 eV/Å. Atoms tagged 0 stayed where the potentials put them, and those tagged 2 moved as one body. The undoped stacks' and crystalline oxides' values were calculated beforehand in the DFT code, with the same PAW files. A threshold shift is the vacuum step of a blank, which is the same stack with a layer of HfO₂, less this stack's.", "check_against_measurements": "This method missed its check: for six elements, differences between mean shifts were 0.32 V off, where 0.25 was allowed and predicting no change gives 0.44. That supports a large change's direction, and not its size. The other quantities are unchecked. No measured shift was compared for Ge. No measured shift was compared for Mo.", "limits": "There is no silicon channel, gate metal or fixed charge, and the layer was put at the interface by hand. The potentials have no explicit long-range electrostatics. PET-MAD's energies favour large dipoles more than r²SCAN's do, so it probably exaggerates differences between layers. The slab's free faces can set its gap. The melt's height is fixed by an assumed volume for each oxide, which the added thickness mostly repeats.", "note": "This is one small glass. Its step scatters from glass to glass by 0.6 to 1.2 V, depending on the layer, so only the mean of many is a prediction. A state's shares are as the DFT code divides it among the atoms, and another division would give other shares.", "zero_of_the_shifts": "The blank only adds HfO₂ to HfO₂, which should shift nothing, yet its vacuum step lies 0.26 ± 0.05 V from that of the stack with no layer, for an unknown cause. So the zero of these shifts is unsure by about that much, and those from the blank were mostly more negative than the measured ones. This layer's mean shift is negative from the blank and positive from the stack with no layer, so the calculation doesn't show which way it moves a threshold.", "threshold_shift_of_all_cells_V": {"mean": -0.179, "standard_error": 0.084, "cells": 123, "mean_from_the_stack_with_no_layer": 0.086}, "r2SCAN": {"vacuum_step_hafnia_less_silica_eV": -0.739, "slab_gap_eV": 1.984, "highest_filled_state_shares": {"Si": 0.0, "O": 0.95, "Hf": 0.05, "Mo": 0.0, "Ge": 0.0}, "lowest_empty_state_shares": {"Si": 0.01, "O": 0.39, "Hf": 0.0, "Mo": 0.6, "Ge": 0.0}, "threshold_shift_V": -1.344, "largest_force_left_eV_per_angstrom": 0.089, "dopants": {"Ge": {"effective_coordination_number": 3.95, "oxygen_bond_angstrom": 1.753, "share_of_its_oxygens_on_Si": 0.5, "share_of_its_oxygens_on_Hf": 0.12}, "Mo": {"effective_coordination_number": 3.86, "oxygen_bond_angstrom": 1.77, "share_of_its_oxygens_on_Si": 0.17, "share_of_its_oxygens_on_Hf": 0.26}}, "Si_O_Si_bridges": 44, "oxygens_on_one_Si": 8, "O_O_bonds": 0}, "structure_from_the_learned_potentials": {"cell_angstrom": [10.5, 10.5, 30.0], "elements": "Si Si Si O O Si O Si O O O O O Si O Si O Si O O O Si O O Si O O O O O Si Si Si O Si Si O Si O O O O Si O Si O O O O O Si Si O O O Si Si O O O Si O O Si O O O O O O O O Hf O O O Hf O O O O O O O O O O O Hf Hf O O O O Hf O Hf Hf Hf Hf Hf O O O O Hf O Hf O Hf Hf O O O O Hf O O Hf O Hf Hf Hf O O Hf Hf O Hf Hf O O O O Hf O O O O O O O O O O Mo O O O O Mo O O O O O Mo O Mo O Mo Ge O O O O O Ge O O O Mo O O", "tags": "100000100111101010100010000011111100110000011010001111111110111101101000122212212212222111111221112121211212122211211122211221112212212111221221111111111111111111111111111111", "positions_angstrom": [[4.447, 7.663, 11.238], [4.351, 6.326, 8.63], [2.448, 8.462, 7.781], [2.838, 4.144, 5.941], [7.627, 9.33, 5.083], [5.653, 1.527, 7.53], [5.341, 0.535, 8.751], [7.677, 0.293, 5.777], [6.146, 0.677, 6.211], [0.481, 2.134, 12.112], [8.416, 6.398, 12.015], [3.382, 7.73, 12.476], [5.912, 7.344, 11.846], [7.079, 5.138, 5.883], [7.679, 9.05, 11.02], [1.261, 4.443, 6.191], [1.357, 3.757, 10.196], [0.442, 7.311, 6.132], [4.478, 9.082, 10.448], [1.574, 8.473, 6.397], [0.241, 3.421, 5.389], [9.214, 2.897, 5.706], [7.128, 4.235, 11.197], [8.537, 1.519, 5.047], [8.112, 7.9, 5.713], [5.745, 7.101, 8.471], [7.882, 7.853, 7.334], [10.353, 6.924, 7.582], [9.388, 4.353, 9.988], [9.722, 10.413, 11.738], [0.148, 7.598, 9.065], [8.944, 9.91, 10.397], [8.292, 5.288, 10.788], [0.478, 6.225, 9.853], [7.291, 6.694, 8.323], [4.309, 4.074, 6.619], [7.717, 8.375, 13.538], [7.47, 7.776, 12.039], [3.362, 9.729, 8.129], [4.557, 2.524, 6.932], [8.149, 4.062, 5.322], [8.451, 0.153, 7.195], [8.473, 1.536, 8.064], [9.603, 8.733, 9.503], [4.109, 10.291, 9.445], [7.405, 5.312, 7.475], [1.514, 8.437, 9.073], [3.285, 7.091, 7.695], [7.002, 2.208, 8.133], [9.685, 7.836, 5.279], [3.253, 1.031, 14.465], [6.861, 2.886, 12.064], [7.951, 6.456, 9.716], [0.988, 4.526, 12.78], [8.244, 2.033, 12.11], [9.65, 1.313, 12.546], [3.929, 1.771, 11.627], [8.799, 0.817, 9.53], [1.868, 9.61, 17.066], [4.376, 4.826, 8.054], [1.46, 3.358, 11.74], [3.984, 6.472, 10.212], [3.399, 0.966, 10.319], [0.387, 4.69, 9.331], [0.984, 4.418, 7.81], [3.524, 0.845, 12.884], [1.816, 1.492, 15.056], [9.368, 2.627, 7.304], [4.336, 2.124, 15.026], [7.318, 6.586, 5.149], [1.026, 5.926, 5.553], [5.529, 4.662, 5.694], [1.246, 9.815, 20.837], [3.903, 6.438, 23.131], [6.39, 1.191, 24.89], [3.903, 9.937, 23.132], [6.837, 2.86, 20.787], [6.433, 6.438, 22.933], [1.186, 6.434, 22.954], [5.314, 4.539, 21.245], [6.389, 4.689, 24.887], [3.591, 1.184, 24.951], [5.351, 1.184, 21.268], [8.83, 8.185, 24.953], [1.145, 4.684, 24.91], [6.39, 8.194, 24.883], [9.16, 2.931, 23.139], [8.136, 2.848, 19.144], [6.831, 10.003, 20.842], [4.024, 8.327, 19.824], [4.163, 0.565, 17.42], [7.808, 4.696, 20.94], [5.344, 8.231, 21.361], [6.432, 9.945, 22.929], [2.442, 6.435, 24.534], [5.996, 4.915, 18.075], [1.277, 6.479, 20.778], [9.185, 4.724, 19.444], [10.277, 1.182, 23.433], [9.413, 1.191, 19.151], [7.683, 9.936, 24.518], [2.492, 8.091, 21.158], [1.187, 9.936, 22.953], [5.481, 2.784, 19.239], [10.352, 6.455, 19.347], [2.442, 2.933, 24.533], [2.514, 4.914, 20.516], [10.274, 4.682, 23.436], [5.433, 9.85, 19.423], [7.683, 6.435, 24.52], [2.442, 9.935, 24.534], [9.159, 9.933, 23.137], [8.128, 9.977, 19.162], [0.365, 1.222, 21.093], [6.434, 2.934, 22.931], [1.33, 3.126, 20.771], [2.989, 2.601, 19.754], [8.008, 1.187, 21.008], [7.682, 2.932, 24.52], [3.59, 8.185, 24.95], [5.021, 4.687, 23.414], [4.266, 4.452, 19.469], [6.576, 6.446, 20.787], [1.187, 2.929, 22.951], [3.905, 2.936, 23.135], [9.129, 8.201, 19.61], [4.348, 1.109, 19.415], [10.009, 1.331, 17.104], [5.02, 8.189, 23.412], [5.022, 1.187, 23.413], [2.913, 10.238, 19.873], [1.146, 8.186, 24.911], [8.829, 4.682, 24.951], [2.209, 7.194, 18.83], [10.276, 8.185, 23.436], [0.974, 5.668, 16.561], [0.06, 9.805, 19.269], [7.862, 6.602, 19.218], [1.146, 1.186, 24.91], [8.832, 1.181, 24.952], [0.1, 3.124, 19.254], [9.16, 6.434, 23.141], [3.589, 4.686, 24.948], [10.441, 8.183, 21.285], [0.754, 6.655, 14.196], [3.512, 9.543, 16.717], [3.051, 3.104, 11.899], [0.665, 8.001, 11.747], [5.529, 2.1, 11.505], [1.338, 9.458, 13.848], [7.208, 9.35, 15.038], [10.496, 3.495, 15.195], [3.703, 10.032, 14.94], [0.039, 4.732, 21.296], [6.502, 3.285, 13.596], [9.651, 1.1, 14.172], [1.064, 4.867, 14.637], [8.439, 9.281, 16.191], [2.448, 6.462, 17.187], [6.844, 2.797, 16.283], [7.148, 4.57, 16.818], [6.061, 2.181, 14.864], [2.919, 7.423, 15.787], [4.832, 6.456, 19.691], [4.209, 8.242, 17.751], [2.678, 4.502, 14.834], [5.828, 8.68, 15.757], [0.112, 1.688, 15.537], [6.864, 5.62, 15.525], [7.818, 8.218, 21.121], [6.727, 0.588, 14.554], [1.62, 7.963, 13.126], [3.465, 5.07, 17.574], [8.826, 4.807, 17.379]]}, "structure_after_r2SCAN": {"cell_angstrom": [10.5, 10.5, 30.0], "elements": "Si Si Si O O Si O Si O O O O O Si O Si O Si O O O Si O O Si O O O O O Si Si Si O Si Si O Si O O O O Si O Si O O O O O Si Si O O O Si Si O O O Si O O Si O O O O O O O O Hf O O O Hf O O O O O O O O O O O Hf Hf O O O O Hf O Hf Hf Hf Hf Hf O O O O Hf O Hf O Hf Hf O O O O Hf O O Hf O Hf Hf Hf O O Hf Hf O Hf Hf O O O O Hf O O O O O O O O O O Mo O O O O Mo O O O O O Mo O Mo O Mo Ge O O O O O Ge O O O Mo O O", "tags": "100000100111101010100010000011111100110000011010001111111110111101101000122212212212222111111221112121211212122211211122211221112212212111221221111111111111111111111111111111", "positions_angstrom": [[4.55, 7.616, 11.218], [4.351, 6.326, 8.63], [2.448, 8.462, 7.781], [2.838, 4.144, 5.941], [7.627, 9.33, 5.083], [5.653, 1.527, 7.53], [5.371, 0.503, 8.725], [7.677, 0.293, 5.777], [6.146, 0.677, 6.211], [0.675, 2.144, 12.038], [8.534, 6.374, 11.962], [3.498, 7.715, 12.451], [6.026, 7.301, 11.8], [7.079, 5.138, 5.883], [7.763, 9.065, 11.041], [1.261, 4.443, 6.191], [1.531, 3.872, 10.245], [0.442, 7.311, 6.132], [4.58, 9.006, 10.383], [1.574, 8.473, 6.397], [0.241, 3.421, 5.389], [9.214, 2.897, 5.706], [7.25, 4.193, 11.2], [8.537, 1.519, 5.047], [8.112, 7.9, 5.713], [5.745, 7.101, 8.471], [7.882, 7.853, 7.334], [10.353, 6.924, 7.582], [9.489, 4.319, 9.978], [9.858, 10.428, 11.717], [0.159, 7.596, 9.062], [9.014, 9.936, 10.412], [8.385, 5.256, 10.759], [0.506, 6.242, 9.858], [7.291, 6.694, 8.323], [4.309, 4.074, 6.619], [7.886, 8.292, 13.496], [7.583, 7.738, 11.996], [3.362, 9.729, 8.129], [4.557, 2.524, 6.932], [8.149, 4.062, 5.322], [8.451, 0.153, 7.195], [8.473, 1.536, 8.064], [9.64, 8.746, 9.504], [4.164, 10.243, 9.441], [7.405, 5.312, 7.475], [1.529, 8.427, 9.079], [3.285, 7.091, 7.695], [7.002, 2.208, 8.133], [9.685, 7.836, 5.279], [3.691, 0.851, 14.568], [7.036, 2.848, 12.084], [7.994, 6.418, 9.688], [1.3, 4.497, 12.883], [8.456, 2.058, 12.179], [9.875, 1.326, 12.549], [4.15, 1.7, 11.666], [8.823, 0.828, 9.53], [2.638, 9.331, 17.222], [4.376, 4.826, 8.054], [1.684, 3.373, 11.766], [4.028, 6.424, 10.22], [3.522, 0.883, 10.401], [0.482, 4.697, 9.359], [0.984, 4.418, 7.81], [3.901, 0.792, 12.969], [2.238, 1.29, 15.108], [9.368, 2.627, 7.304], [4.75, 1.936, 15.198], [7.318, 6.586, 5.149], [1.026, 5.926, 5.553], [5.529, 4.662, 5.694], [2.125, 9.61, 20.933], [4.864, 6.216, 23.218], [7.351, 0.97, 24.977], [4.864, 9.716, 23.219], [7.701, 2.64, 20.853], [7.394, 6.217, 23.02], [2.146, 6.212, 23.041], [6.22, 4.305, 21.309], [7.35, 4.468, 24.974], [4.552, 0.962, 25.037], [6.263, 0.956, 21.33], [9.791, 7.964, 25.04], [2.106, 4.463, 24.997], [7.351, 7.973, 24.97], [10.12, 2.709, 23.225], [8.949, 2.642, 19.192], [7.697, 9.761, 20.904], [4.897, 8.11, 19.911], [4.923, 0.324, 17.472], [8.706, 4.473, 21.008], [6.26, 8.036, 21.426], [7.393, 9.723, 23.016], [3.403, 6.214, 24.62], [6.826, 4.731, 18.173], [2.152, 6.245, 20.863], [10.054, 4.466, 19.506], [11.238, 0.961, 23.52], [10.179, 0.945, 19.211], [8.644, 9.714, 24.605], [3.382, 7.86, 21.226], [2.148, 9.714, 23.039], [6.334, 2.56, 19.306], [11.2, 6.208, 19.439], [3.402, 2.712, 24.62], [3.389, 4.681, 20.598], [11.235, 4.461, 23.523], [6.292, 9.632, 19.473], [8.644, 6.214, 24.607], [3.403, 9.714, 24.621], [10.12, 9.712, 23.223], [8.95, 9.702, 19.201], [1.299, 1.0, 21.278], [7.395, 2.712, 23.017], [2.198, 2.878, 20.859], [3.858, 2.373, 19.844], [8.91, 0.95, 21.02], [8.643, 2.711, 24.606], [4.551, 7.964, 25.036], [5.982, 4.466, 23.501], [5.121, 4.229, 19.561], [7.466, 6.224, 20.863], [2.148, 2.708, 23.038], [4.866, 2.715, 23.221], [10.003, 7.966, 19.704], [5.208, 0.884, 19.467], [10.554, 1.124, 17.123], [5.981, 7.967, 23.499], [5.983, 0.966, 23.5], [3.792, 10.03, 19.983], [2.107, 7.965, 24.997], [9.79, 4.461, 25.038], [3.024, 6.93, 18.909], [11.236, 7.964, 23.522], [1.76, 5.429, 16.668], [0.895, 9.648, 19.389], [8.709, 6.399, 19.291], [2.107, 0.965, 24.997], [9.793, 0.96, 25.039], [0.934, 2.838, 19.351], [10.121, 6.213, 23.228], [4.55, 4.465, 25.035], [11.353, 7.956, 21.359], [1.266, 6.563, 14.411], [4.264, 9.301, 16.786], [3.257, 3.027, 11.894], [0.661, 7.861, 11.936], [5.745, 2.031, 11.476], [1.547, 9.39, 13.921], [7.652, 9.352, 14.981], [11.012, 3.355, 15.288], [4.14, 9.848, 14.984], [0.938, 4.494, 21.374], [6.644, 3.249, 13.605], [10.011, 1.091, 14.163], [1.59, 4.725, 14.758], [9.028, 9.297, 15.951], [3.269, 6.208, 17.275], [7.411, 2.677, 16.246], [7.927, 4.385, 16.878], [6.444, 2.125, 14.915], [3.714, 7.166, 15.878], [5.691, 6.237, 19.805], [4.974, 8.006, 17.839], [3.186, 4.254, 14.74], [6.36, 8.724, 15.895], [0.554, 1.528, 15.538], [7.665, 5.497, 15.633], [8.727, 7.993, 21.217], [7.133, 0.558, 14.474], [1.777, 7.889, 13.192], [4.289, 4.811, 17.631], [9.611, 4.57, 17.443]]}, "run_times": ["melt and quench of 2 cells with the learned potential PET-MAD, 64 runs (174 atoms): 3,781 to 7,024 s each on 4 vCPUs (AMD EPYC, Intel Xeon).", "r²SCAN relaxation, 128 runs (174 atoms): 132 to 1,080 s each on 16 vCPUs (AMD EPYC, Intel Xeon).", "HSE06 single point, 3 runs (174 atoms): 662 to 1,084 s each on 16 vCPUs (AMD EPYC, Intel Xeon)."]}